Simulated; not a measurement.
{"formula": "PtSn", "space_group": "P6_3/mmc", "property": "an error bar on a formation energy", "method": {"name": "BEEF-vdW's ensemble, starting from the crystal as relaxed in r²SCAN", "program": "VASP 6.6.1", "settings": {"compare": "elements"}, "run_in": "BEEF-vdW", "as_run": ["Energies in BEEF-vdW, by VASP. Each spread is one standard deviation over its ensemble of functionals, with the structures and densities held.", "The crystal was relaxed again in BEEF-vdW, without spin, as its ground state had no moments, and its volume grew by 5.2%."], "by_quantity": ["formation energy: BEEF-vdW, with its ensemble's spread"], "in_general": "The crystal, its elements and competing phases are relaxed in BEEF-vdW, a trained functional with an ensemble of variants (Wellendorff et al., 2012). Of our 124 nonmagnetic compounds, 65% had a measured enthalpy within one spread. BEEF-vdW's formation enthalpies were 0.18 eV per atom too shallow for insulators, 0.12 for carbides, nitrides and borides, and about right for intermetallics. The spread misses errors that all variants share, as in NiO. VASP gives the energies, their parts, forces and stresses, and ASE makes the ensemble's members from the parts. Our own scripts step the structures to their minima, take differences between phases, and work out the members' spread and shares."}, "notes": ["Energies in BEEF-vdW, by VASP. Each spread is one standard deviation over its ensemble of functionals, with the structures and densities held.", "It wasn't set against any competing phase."], "values": {"formation_energy_in_BEEF-vdW_in_eV_per_atom": -0.528, "spread_of_the_formation_energy_over_BEEF-vdW's_ensemble_in_eV_per_atom": 0.093}, "structure": {"cell": {"a": 4.137, "c": 5.475}, "sites": [["Pt", "2a", 0, 0, 0], ["Sn", "2c", "1/3", "2/3", 0.25]], "relaxed_in": "r²SCAN", "starting_structure": "a measured one from the Crystallography Open Database"}, "notes_on_the_results": {"notes": ["The crystal was relaxed again in BEEF-vdW, without spin, as its ground state had no moments, and its volume grew by 5.2%.", "Formation energy: −0.528 eV per atom, with a spread of 0.093, from fcc Pt (space group Fm-3m, ferromagnetic in BEEF-vdW, unlike the real metal) and grey Sn (space group Fd-3m)."], "on_the_method": {"uncertainty_of_the_calculation": {"formation energy": "0.09 eV per atom"}}}, "run_times": {"this_calculation": ["VASP, BEEF-vdW single point (4 atoms, 100 k-points, light settings): 20 s on 16 vCPUs (AMD EPYC).", "The learned potential PET-OMat, finite-difference Hessian to precondition DFT's relaxation, 2 runs (4 atoms): 7 to 8 s each on 4 vCPUs (AMD EPYC).", "VASP, BEEF-vdW relaxation, 2 runs (4 atoms, 4 steps): 96 s (294 k-points) and 5.1 min (1,690 k-points) on 16 vCPUs (AMD EPYC).", "VASP, BEEF-vdW single point with its error ensemble, 3 runs: from 28 s (1 atom, 19×19×19 k-mesh, spin-polarised) to 86 s (4 atoms, 1,690 k-points) on 16 vCPUs, summing to 2.4 min.", "Together these used 2.5 vCPU-hours."]}}